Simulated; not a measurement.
{"property": "capture of carriers at a defect's level", "host": "wurtzite AlN", "formula": "AlN", "space_group": "P6_3mc", "defect": "Y on a site of Al next to a vacancy of N", "symbol": "Y_Al–v_N", "level": "(0/-1)", "series": ["Capture at the levels of Y_Al–v_N in wurtzite AlN", "Capture at the (0/-1) level of Y_Al in wurtzite AlN, alone and with a neighbouring defect", "Capture at the (0/-1) level of v_N in wurtzite AlN, alone and with a neighbouring defect"], "method": "Every value is calculated by DFT, and not measured, in our plane-wave PAW DFT code. Each is under its method's name: the screened hybrid HSE06; DD-r²SCAN, which is r²SCAN with a share of 1/ε∞ = 0.236 of unscreened exact exchange; the middle-range hybrid HISS; or plain r²SCAN, whose gap is too narrow. The cell has 160 sites, on r²SCAN's lattice, with one mean-value k-point and smooth cutoffs centred on 480 eV (HSE06 and HISS) and 510 eV (DD-r²SCAN and r²SCAN). Each charge's start came from a search of many sites, shapes and spins in r²SCAN and HSE06, on an earlier build. HSE06 relaxed those starts. To find two states that a downhill path joins, one charge's structure is then given the other charge and relaxed. Each method relaxed both states at those spins, and followed each along the line through the minima, with closed shells kept unpolarised. Lower electronic states were searched for at both minima's structures, and not at the other points. The points take a looser SCF tolerance than the default, which moved a test's energy by under 0.2 meV. Where the carrier leaves its orbital on the defect, the difference of the two curves is extended as a straight line. Levels have Kumagai and Oba's correction (Phys. Rev. B 89, 195205), and count from that method's own band edges. The ions beyond the cell are added, as a second vibration that a point charge displaces, to the relaxation energies, Huang–Rhys factors, light, barriers and cross-sections. Cross-sections follow Alkauskas, Yan and Van de Walle (Phys. Rev. B 90, 075202), on each method's anharmonic curves. All take HSE06's electron–phonon coupling with the bands within 26 meV of the edge, uncorrected for the cell's charge, and a point charge's Sommerfeld factor at HSE06's harmonic mean mass. That analysis is by our own code. There is no spin–orbit coupling, dispersion term, vibrational entropy or narrowing of the gap by vibrations.", "lab_check": {"result": "This kind missed most of the marks that were set before it was compared with measurements. Only its levels passed. The figures are HSE06's, mostly for Si, Ge and GaN, and no gate oxide or silicon nitride was checked.", "levels": "Passed in HSE06 and DD-r²SCAN, and missed in the other two. 55 of 57 were found, and missed by 0.13 eV on average (10% of the gap), and by up to 0.67. DD-r²SCAN's missed by 0.13, HISS's by 0.18 and r²SCAN's by 0.28. Differences within a host missed by 0.14 eV, which is 90% of their mean size, though those over 0.2 eV had the right sign in 93% of pairs. The only three in oxides (Ga₂O₃ and ZnO) were all about 0.4 eV too shallow (34 to 71% of their depth). HSE06's gaps of GaN and AlN are 8% too narrow, and the other hybrids' 5 to 16% too wide. Oxides' gaps may be further off.", "relaxation_energies": "Missed. 20 were too large by 0.17 eV on average (53% of the measured mean), as an offset and not a factor, and the other hybrids' were larger still. In GaN about 0.07 eV of that comes from how the measured ones are defined. Changes within a host were good to 28%, and those over 0.1 eV had the right sign in 96% of pairs. Ten phonon energies were 37% too low, largely as they leave out the ions beyond the cell.", "light": "Missed. All 16 energies were too low, by 0.45 eV on average (17%; DD-r²SCAN's missed by 12% and HISS's by 11%) and by up to 1.3 in ZnO, though changes over 0.2 eV within a host all had the right sign. Ten widths in GaN were within 11% on average, but their order was unreliable.", "cross_sections": "Missed badly. 30 of 44 got a value. The 16 that release under three times their relaxation energy were off by a median factor of 10, and by up to 10⁵. The other 14 were off by a median factor of about 6,000, and by up to 10¹⁰ or more, nearly all too low, as were all 7 at attractive centres.", "barriers": "Missed. The cross-sections' own had a value for only 11, which missed by 0.02 eV on average, or as much as their size. Of the 16 classical barriers on the curves, 8 were under 0.1 eV, and the rest were 0.12 to 2.3 eV. So a high barrier or a small cross-section here doesn't show that the real capture is slow."}, "known_error": "A random sample, of 69 levels of 25 defects, was repeated in HSE06 in a cell about twice as large, at one k-point. In gaps over 2 eV the levels moved by 0.3% of the gap on average, the relaxation energies by 1.5% of their mean and the barriers by 5% of theirs. In narrower gaps those were 1.3%, 7% and 27%, the last mostly in a few cases. Cross-sections typically moved under twofold, but at worst by over 10⁵ (in Ge). By the later, fuller set of those repeats, about one in nine distances between the minima, and one in seven Huang–Rhys factors, moved by 10% or more. Searching 26 crossings in all coordinates changed their barriers by about 20% of their mean, and lowered 5 by over 0.1 eV. In a small cell, VASP's HSE06 repeated 172 sums of the two relaxation energies to 0.3% of their mean in the wider gaps, and to 0.5% in the narrower. In one more it ended in another electronic state, and was 55% higher. A barrier that rests on an extended curve is rough. Searching 61 defects again, with three times the random moves, found a lower state at 7 of their 183 stable charges (4%).", "definitions": "Q is the mass-weighted distance along the straight line from the higher charge's minimum (x = 0) to the lower's (x = 1). A charge's relaxation energy is its energy at the other's structure above its own minimum. Its phonon energy is from the cell's curvature along Q about that minimum, and its Huang–Rhys factor counts the phonons in its relaxation. A barrier on the curves is the least classical energy at which the two states meet, with the carrier at its band's edge. Tunnelling or a crossing off the line can make a real activation energy far lower, and a repulsive centre's field adds to it. Marcus's is (released − λ)²/4λ, for the mean relaxation energy λ, where the two are within twofold. A capture is inverted if it releases more than the final charge's relaxation energy. Light's energies are vertical ones, between the level and that band's edge. They're given where they lie in the gap and both charges keep the carrier on the defect, and don't show that it glows. A width is at half height, for a Gaussian. It takes one vibration along the line for all those in the cell, and so is narrower than they would give wherever soft and stiff ones both take part. A cross-section is for direct capture by many phonons alone, into one final structure, and is the coefficient over √(3kT/m), with the density-of-states mass. It leaves out capture through excited or hydrogen-like states, other vibrations, Auger capture and light, so a real one can be far larger. The carrier is taken to be in its band, though many oxides trap holes by themselves. A host's atom between the sites, with an empty site beside it, has sometimes just swung aside by about 1 Å, with its bonds whole. A small v is a vacancy.", "notes_with_values_in_HSE06_unless_they_name_another_method": ["Some of these results are doubtful; see the notes after them."], "band_gap_eV": {"HSE06": 5.59, "DD-r²SCAN": 6.65, "HISS": 6.62, "r²SCAN": 4.91}, "level_above_valence_band_eV": {"HSE06": 4.34, "DD-r²SCAN": 4.83, "HISS": 4.88, "r²SCAN": 3.75}, "distance_between_the_minima_u½Å": {"HSE06": 1.62, "DD-r²SCAN": 1.62, "HISS": 1.62, "r²SCAN": 1.6}, "longest_move_of_an_atom_Å": {"HSE06": 0.14, "DD-r²SCAN": 0.14, "HISS": 0.14, "r²SCAN": 0.14}, "part_of_each_relaxation_energy_from_ions_beyond_the_cell_eV": 0.2, "states": [{"charge": 0, "net_spin_μB": 1, "structure_in_HSE06": "One Y lies on a 4-fold site of Al, with 4 N at 2.16 to 2.85 Å. A 4-fold site of N is empty, 1.66 Å from the Y.", "relaxation_energy_eV": {"HSE06": 0.75, "DD-r²SCAN": 0.78, "HISS": 0.8, "r²SCAN": 0.73}, "phonon_energy_meV": {"HSE06": 41, "DD-r²SCAN": 43, "HISS": 43, "r²SCAN": 41}, "Huang_Rhys_factor": {"HSE06": 15.0, "DD-r²SCAN": 15.0, "HISS": 16.0, "r²SCAN": 15.0}}, {"charge": -1, "net_spin_μB": 2, "structure_in_HSE06": "One Y lies on a 4-fold site of Al, with 4 N at 2.20 to 2.89 Å and 1 Al at 2.85 Å. A 4-fold site of N is empty, 1.67 Å from the Y.", "relaxation_energy_eV": {"HSE06": 0.74, "DD-r²SCAN": 0.79, "HISS": 0.8, "r²SCAN": 0.73}, "phonon_energy_meV": {"HSE06": 43, "DD-r²SCAN": 44, "HISS": 45, "r²SCAN": 43}, "Huang_Rhys_factor": {"HSE06": 14.0, "DD-r²SCAN": 15.0, "HISS": 15.0, "r²SCAN": 14.0}}], "electron_capture": {"reaction": "Y_Al–v_N(0) + e⁻ → Y_Al–v_N(-1)", "centre": "neutral", "energy_released_eV": {"HSE06": 1.25, "DD-r²SCAN": 1.82, "HISS": 1.73, "r²SCAN": 1.16}, "barrier_on_the_curves_eV": {"HSE06": 0.09, "DD-r²SCAN": 0.36, "HISS": 0.29, "r²SCAN": 0.06}, "Marcus's_barrier_eV": {"HSE06": 0.09, "DD-r²SCAN": 0.34, "HISS": 0.27, "r²SCAN": 0.06}, "emitted_light_eV": {"HSE06": 0.51, "DD-r²SCAN": 1.03, "HISS": 0.93, "r²SCAN": 0.42}, "its_width_at_0_K_eV": {"DD-r²SCAN": 0.51, "HISS": 0.52}, "absorbed_light_that_frees_the_carrier_eV": {"HSE06": 2.0, "DD-r²SCAN": 2.6, "HISS": 2.54, "r²SCAN": 1.89}, "doubts_on_the_cross_section": "The coupling along the line is very weak, as it is where symmetry forbids it, so other vibrations, or a band just past the edge, may carry the capture.", "direct_multiphonon_cross_section_at_300_K_cm²": {"HSE06": 2.7e-18, "DD-r²SCAN": 2.3e-20, "HISS": 7.4e-20, "r²SCAN": 4.5e-18}, "its_range_among_the_hybrids_in_decades": 2.1, "in_HSE06": {"coupling_eV_per_u½Å": 0.0021, "coupling_taken_at": "Y_Al–v_N(-1)", "Sommerfeld_factor_at_300_K": 1.0, "coefficient_at_300_K_cm³_per_s": 5.7e-11, "cross_section_cm²": {"150 K": 2.7e-18, "450 K": 3e-18}, "its_activation_energy_near_300_K_eV": 0.0}}, "hole_capture": {"reaction": "Y_Al–v_N(-1) + h⁺ → Y_Al–v_N(0)", "centre": "attractive", "energy_released_eV": {"HSE06": 4.34, "DD-r²SCAN": 4.83, "HISS": 4.88, "r²SCAN": 3.75}, "barrier_rests_on_an_extended_curve_in": "HSE06, DD-r²SCAN, HISS and r²SCAN", "barrier_on_the_curves_eV": {"HSE06": "over 2.5", "DD-r²SCAN": "over 2.5", "HISS": "over 2.5", "r²SCAN": "over 2.5"}, "Marcus's_barrier_eV": {"HSE06": "over 2.5", "DD-r²SCAN": "over 2.5", "HISS": "over 2.5", "r²SCAN": "over 2.5"}, "emitted_light_eV": {"HSE06": 3.6, "DD-r²SCAN": 4.05, "HISS": 4.08, "r²SCAN": 3.02}, "its_width_at_0_K_eV": {"HSE06": 0.5, "DD-r²SCAN": 0.5, "HISS": 0.5, "r²SCAN": 0.49}, "absorbed_light_that_frees_the_carrier_eV": {"HSE06": 5.09, "DD-r²SCAN": 5.62, "HISS": 5.69, "r²SCAN": 4.48}, "doubts_on_the_cross_section": "In HSE06 the capture releases over three times its relaxation energy, where one vibration gives far too little, and other routes usually take over. The coupling along the line is very weak, as it is where symmetry forbids it, so other vibrations, or a band just past the edge, may carry the capture. An attractive centre often captures much faster through its hydrogen-like states.", "direct_multiphonon_cross_section_at_300_K_cm²": {"HSE06": "under 1e-24", "DD-r²SCAN": "under 1e-24", "HISS": "under 1e-24", "r²SCAN": "under 1e-24"}, "in_HSE06": {"coupling_eV_per_u½Å": 0.0009, "coupling_taken_at": "Y_Al–v_N(0)", "Sommerfeld_factor_at_300_K": 16.0}}, "agreement_between_methods": {"the_level_lies": {"in the gap's upper half": "HSE06, DD-r²SCAN, HISS and r²SCAN"}, "the_lower_barrier_on_the_curves_is": {"the electron's": "HSE06, DD-r²SCAN, HISS and r²SCAN"}, "the_electron's_capture_is": {"inverted": "HSE06, DD-r²SCAN, HISS and r²SCAN"}, "the_hole's_capture_is": {"inverted": "HSE06, DD-r²SCAN, HISS and r²SCAN"}, "range_of_λ_among_the_hybrids_as_percent_of_its_mean": 7}, "atoms_in_HSE06": {"orbital_that_takes_the_carrier": "By Löwdin's projections at x = 0.5 and one k-point, which can make like atoms differ, it has 30% on Y1 (mostly d), 15% on Al1 (mostly p), 14% on Al2 (mostly p), 5% on N4 (mostly p), 5% on Al3 (mostly p) and 5% on N5 (mostly p), and 3% on the half of the atoms that is furthest from the defect.", "bonds_and_near_distances_that_change_most_Å_from_0_to_-1": ["Al2–Al3 3.193 → 3.012", "Al1–Al3 3.170 → 3.013", "Al3–Y1 2.927 → 2.849", "Al4–N4 1.927 → 1.865", "N5–Al5 1.924 → 1.865", "Al2–N7 1.902 → 1.946", "N1–Y1 2.162 → 2.202", "N2–Y1 2.163 → 2.203", "Al1–N6 1.905 → 1.944"], "shortest_distances_between_a_vacancy's_neighbours_Å": ["Al–Y 2.93 → 2.85 (3.07 in the perfect crystal)", "Al–Y 2.99 → 2.91 (3.11 in the perfect crystal)", "Al–Y 2.99 → 2.92 (3.11 in the perfect crystal)", "Al–Al 2.97 → 3.03 (3.11 in the perfect crystal)", "Al–Al 3.17 → 3.01 (3.07 in the perfect crystal)", "Al–Al 3.19 → 3.01 (3.07 in the perfect crystal)"], "columns": "atom | place at x = 0, in Å from the defect's middle | move to x = 1, in Å | moments at x = 0 and 1, in μB | Bader charges likewise", "nearest_atoms": ["Y1 | -0.70 0.41 0.20 | 0.00 0.00 0.04 | 0.27 0.53 | 1.75 1.62", "Al1 | 0.80 -2.18 0.43 | -0.10 0.02 -0.05 | 0.08 0.22 | 1.85 1.66", "Al2 | 2.28 0.40 0.45 | -0.07 0.08 -0.06 | 0.09 0.23 | 1.80 1.66", "Al3 | 0.73 -0.43 -2.22 | 0.01 0.01 0.14 | 0.18 0.23 | 1.79 1.67", "N1 | -0.86 2.51 -0.27 | 0.01 0.03 0.00 | 0.00 0.01 | -2.35 -2.37", "N2 | -2.60 -0.51 -0.28 | -0.03 -0.03 0.00 | 0.00 0.01 | -2.35 -2.37", "N3 | -0.85 0.49 2.45 | -0.01 0.00 0.04 | 0.02 0.02 | -2.39 -2.40", "N4 | 2.20 2.22 -0.18 | 0.08 0.11 -0.01 | 0.00 0.06 | -2.47 -2.50", "N5 | -0.82 -3.02 -0.19 | -0.06 -0.11 0.00 | 0.00 0.06 | -2.47 -2.50", "N6 | 0.71 -2.23 2.33 | -0.01 -0.01 -0.01 | 0.04 0.06 | -2.50 -2.51", "N7 | 2.29 0.50 2.35 | 0.00 0.01 -0.02 | 0.04 0.06 | -2.51 -2.51", "Al4 | 3.78 3.15 0.39 | 0.04 0.04 0.00 | 0.00 0.01 | 2.48 2.48", "Al5 | -0.84 -4.86 0.39 | -0.02 -0.05 0.00 | 0.00 0.01 | 2.48 2.48"]}, "curves_in_HSE06": {"columns": "x | Q in u½Å | the cell's energy in eV above its own minimum, of Y_Al–v_N(0) | of Y_Al–v_N(-1). Brackets mark a point that the curve leaves out, as one charge's electrons are changing their state there or before it, and a dash one that wasn't obtained.", "points": ["-2.29 | -3.71 | 2.589 | –", "-1.66 | -2.69 | 1.391 | (3.305)", "-1.07 | -1.74 | 0.593 | 2.149", "-0.51 | -0.83 | 0.136 | 1.198", "0.00 | 0.00 | 0.000 | 0.544", "0.25 | 0.40 | 0.033 | 0.311", "0.50 | 0.81 | 0.135 | 0.140", "0.75 | 1.21 | 0.305 | 0.036", "1.00 | 1.62 | 0.546 | 0.000", "1.50 | 2.42 | (0.948) | 0.146", "2.01 | 3.25 | – | 0.607", "2.52 | 4.08 | – | 1.405", "3.06 | 4.94 | – | 2.604"]}, "repeats": {"HSE06_in_72_sites_at_one_k_point": {"level_above_valence_band_eV": 4.35, "distance_u½Å": 1.48, "relaxation_energies_eV": [0.74, 0.74], "barriers_eV": {"electron": 0.09, "hole": "over 2.5"}, "sum_of_that_cell's_own_two_relaxation_energies_at_those_structures_eV": {"HSE06 in our DFT code": 0.961, "HSE06 in VASP 6.6.1, at 600 eV": 0.962, "the RPA on HSE06's orbitals, in our DFT code, for which one k-point is rough, above all in a narrow gap": 0.978}}, "HSE06_in_320_sites_at_one_k_point": {"level_above_valence_band_eV": 4.35, "distance_u½Å": 1.66, "relaxation_energies_eV": [0.75, 0.74], "barriers_eV": {"electron": 0.09, "hole": "over 2.5"}, "cross_sections_at_300_K_cm²": {"electron": 3.6e-19, "hole": "under 1e-24"}}}, "host_crystal": {"primitive_cell_Å": ["3.1071 0.0000 0.0000", "-1.5536 2.6908 0.0000", "0.0000 0.0000 4.9789"], "supercell_matrix": [[-4, 0, 0], [1, -2, 2], [2, 5, 0]], "nearest_image_Å": 12.4, "means_over_directions_in_r²SCAN": {"optical_permittivity": 4.24, "static_permittivity": 8.23, "mean_longitudinal_optical_phonon_meV": 113}, "masses_of_one_band_and_valley_in_HSE06": {"electron": {"density_of_states": 0.3, "harmonic_mean": 0.3}, "hole": {"density_of_states": 1.6, "harmonic_mean": 0.64}}}, "notes_on_the_results": {"notes_with_values_in_HSE06_unless_they_name_another_method": ["In the search for starts Y_Al–v_N(-1) had another spin within 0.1 eV, so its spin is undecided."]}, "run_times": ["HSE06 relaxation and search for lower electronic states in our DFT code, 3 runs (159 atoms): 19 to 22 s each on one H100.", "HSE06 in our DFT code: both charges' relaxations, the points of both curves, and the searches for lower electronic states, 3 runs (71 to 319 atoms): 87 to 495 s each on one H100.", "HSE06 relaxation of the perfect supercell, and band edges in the primitive cell, in our DFT code, 3 runs (72 to 320 atoms): 11 to 24 s each on one H200.", "HSE06 electron–phonon couplings with the band edges in our DFT code, 2 runs (159 to 319 atoms): 105 to 305 s each on one H100.", "DD-r²SCAN in our DFT code: both charges' relaxations, the points of both curves, and the searches for lower electronic states (159 atoms): 222 s on one H100.", "DD-r²SCAN relaxation of the perfect supercell, and band edges in the primitive cell, in our DFT code (160 atoms): 17 s on one H200.", "HISS in our DFT code: both charges' relaxations, the points of both curves, and the searches for lower electronic states (159 atoms): 261 s on one H100.", "HISS relaxation of the perfect supercell, and band edges in the primitive cell, in our DFT code (160 atoms): 34 s on one H200.", "r²SCAN in our DFT code: both charges' relaxations, the points of both curves, and the searches for lower electronic states (159 atoms): 830 s on 32 vCPUs (AMD EPYC 9755).", "r²SCAN relaxation of the perfect supercell, and band edges in the primitive cell, in our DFT code (160 atoms): 12 s on one H200.", "two points in the RPA on HSE06's orbitals in our DFT code, in the small cell, 2 runs (71 atoms): 137 to 144 s each on one H100."]}